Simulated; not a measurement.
{"formula": "Sr2Mg17", "space_group": "P6_3/mmc", "property": "Raman spectrum", "method": {"name": "harmonic modes at Γ, from force constants by perturbation theory in r²SCAN", "program": "The DFT code, with our own scripts for the modes and their symmetries", "known_error": "In our tests on 8 metals, half of 23 measured Raman lines were met within 2.1%, but three were 13 to 15% off."}, "notes": ["The lines' areas aren't calculated.", "The k-points can move a metal's low modes far: in our tests a denser mesh raised one by half in one metal, and made a large imaginary one real in another."], "caution": "Some of these results are doubtful; see the notes after them.", "values": {"lines_allowed_by_symmetry": 21, "strongest_line_cm-1": null, "strongest_line_percent_of_area": null, "strongest_line_efficiency_1e-9_per_cm_per_sr": null, "total_efficiency_1e-9_per_cm_per_sr": null, "lines": [{"frequency_cm-1": 77, "symmetry": "E2g", "kinetic_energy_and_motion": "Sr 62%, Mg 38%"}, {"frequency_cm-1": 81, "symmetry": "E2g", "kinetic_energy_and_motion": "Sr 82%, Mg 18%"}, {"frequency_cm-1": 103, "symmetry": "E2g", "kinetic_energy_and_motion": "Mg 67%, Sr 33%"}, {"frequency_cm-1": 115, "symmetry": "E1g", "kinetic_energy_and_motion": "Mg 100%"}, {"frequency_cm-1": 119, "symmetry": "E2g", "kinetic_energy_and_motion": "Mg 96%"}, {"frequency_cm-1": 125, "symmetry": "A1g", "kinetic_energy_and_motion": "Mg 100%"}, {"frequency_cm-1": 126, "symmetry": "E1g", "kinetic_energy_and_motion": "Mg 100%"}, {"frequency_cm-1": 145, "symmetry": "E2g", "kinetic_energy_and_motion": "Mg 85%"}, {"frequency_cm-1": 161, "symmetry": "E1g", "kinetic_energy_and_motion": "Mg 100%"}, {"frequency_cm-1": 163, "symmetry": "E2g", "kinetic_energy_and_motion": "Mg 98%"}, {"frequency_cm-1": 174, "symmetry": "A1g", "kinetic_energy_and_motion": "Mg 100%"}, {"frequency_cm-1": 177, "symmetry": "E2g", "kinetic_energy_and_motion": "Mg 99%"}, {"frequency_cm-1": 185, "symmetry": "A1g", "kinetic_energy_and_motion": "Mg 100%"}, {"frequency_cm-1": 191, "symmetry": "E2g", "kinetic_energy_and_motion": "Mg 99%"}, {"frequency_cm-1": 200, "symmetry": "E1g", "kinetic_energy_and_motion": "Mg 100%"}, {"frequency_cm-1": 222, "symmetry": "A1g", "kinetic_energy_and_motion": "Mg 100%"}, {"frequency_cm-1": 224, "symmetry": "E2g", "kinetic_energy_and_motion": "Mg 100%"}, {"frequency_cm-1": 233, "symmetry": "E1g", "kinetic_energy_and_motion": "Mg 100%"}, {"frequency_cm-1": 234, "symmetry": "A1g", "kinetic_energy_and_motion": "Mg 100%"}, {"frequency_cm-1": 257, "symmetry": "E2g", "kinetic_energy_and_motion": "Mg 100%"}, {"frequency_cm-1": 265, "symmetry": "E1g", "kinetic_energy_and_motion": "Mg 100%"}], "optical_modes_by_where_symmetry_allows_them": {"Raman": "5A1g + 6E1g + 10E2g", "infrared": "7A2u + 12E1u", "neither Raman nor infrared": "3A1u + 3A2g + 6B1g + 4B1u + 2B2g + 7B2u + 9E2u"}}, "structure": {"cell": {"a": 10.482, "c": 10.283}, "sites": [["Sr", "2b", 0, 0, 0.25], ["Sr", "2c", "1/3", "2/3", 0.25], ["Mg", "4f", "1/3", "2/3", 0.6026], ["Mg", "6g", 0.5, 0, 0], ["Mg", "12j", 0.3683, 0.0389, 0.25], ["Mg", "12k", 0.1656, 0.3312, 0.0201]], "relaxed_in": "r²SCAN", "starting_structure": "a measured one from the Crystallography Open Database"}, "ground_state": {"method": "r²SCAN", "program": "dft", "energy_above_hull_meV_per_atom": 0, "magnetic_order": "none"}, "notes_on_the_results": {"notes": ["In r²SCAN the crystal has no gap, so any laser would be in resonance.", "A separate calculation of its harmonic spectrum, by frozen waves, found no imaginary mode at its own wavevectors."]}, "run_times": {"this_property": ["r²SCAN DFPT Γ-point phonons with their ground state (38 atoms, 5×5×5 k-mesh): 2.8 h on 32 vCPUs (Intel Xeon)."]}}